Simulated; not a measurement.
{"conductor": "Rh (fcc)", "boundary": "Σ7 (321)[-111] symmetric tilt boundary", "disorientation_deg": 38.2, "guest": "Si", "series": ["The resistance that guests add to the Σ7 (321)[-111] symmetric tilt boundary of Rh (fcc)", "The resistance that Si adds to conductors' grain boundaries"], "method": "Landauer transmission at zero bias between two semi-infinite perfect crystals, from plane-wave PAW DFT in our DFT code, in r²SCAN, PBEsol and LAK (the meta-GGA of Lebeda, Aschebrock and Kümmel), all on one structure. The junction's potential comes from a slab of 96 atoms, with about 15 Å or more of each crystal, k-points that span 38 Å or more, a Gaussian smearing of 0.1 eV and no search for lower electronic states. Each crystal's potential comes from a bulk run of its own. The plane waves fade out smoothly around 450 eV in r²SCAN, 360 eV in PBEsol and 570 eV in LAK. The conductance per area, G, is averaged over the electrons' energies at 300 K, with the atoms at rest, and is summed over 550 inequivalent k-points in r²SCAN, which the program refined. With G₁ and G₂ the perfect crystals' ballistic conductances, the specific resistance is 1/G − (1/G₁ + 1/G₂)/2, a formula that takes the arriving electrons' directions to be randomised. 1 fΩ m² is 10⁻¹⁵ Ω m². Those sizes and methods are of the cell with 3.7 guests per nm². The clean boundary has the same cutoffs, in its own repeat.", "structure_found_by": "The clean boundary is flat, ordered and at 0 K. 1,778 trials on interatomic potentials, ranked by the learned potential PET-MAD, proposed its forms. r²SCAN relaxed the best in a periodic bicrystal, whose boundaries are about 12 Å apart, and this is the lowest that ended soundly, or the simplest that ties with it. It was then set between two perfect crystals at r²SCAN's lattice, which were held at the offset of that bicrystal's grains, and r²SCAN relaxed the 19 Å between them again, in a slab with about 7 Å or more of each. At 1.23 guests per nm², a learned potential proposed the guest's sites, r²SCAN relaxed 7 of them, and the lowest sound one was taken. Each denser cell starts from that site in a smaller repeat, with no new search, so it needn't be the lowest form at its coverage, and whether it would form wasn't calculated. Every cell was relaxed as a bicrystal with guests at one of its two boundaries, whose grains could part and slide, and then between perfect crystals as the clean one was. The guests are an ordered array, and not a random one. The dilute guest had no moment over 0.1 μB, so no cell has spin.", "tests": "On 15 ordered grain boundaries in 11 conductors, 25 Å of each crystal in the slab changed the resistance by at most 0.5%. Relaxing a region about 10 Å thicker around each of those boundaries changed its resistance by at most 2%. As a second code, SIESTA with TBtrans repeated 200 of our smaller ordered boundaries in PBEsol, on the same structures and by the same formula. Of those, 95 had a guest, and 183 were drawn at random. It gave no result on 2 more. Our DFT code's whole resistance differed from SIESTA's by a median 1.3%, and by at most 20%. In seven null tests, in which the guest was the host's own atom in a shaken supercell, the resistance came within 1.5% of the clean boundary's, and our margin for a real change is twice that. Without the refined run, what the guests add in the main method moved by a median 0.2% of the clean boundary's resistance, and by at most 3%, in 51 cells of 19 cases. A null test at copper's coherent twin was then 3.6% off, so without that run the margin is 7% at a boundary that reflects under a tenth.", "lab_check": "We found no usable measurement of what a known amount of an impurity adds to a boundary's resistance. On elemental metals' clean boundaries this method missed its lab check, as in earlier studies, since real polycrystals resisted up to several times as much.", "the_dilute_site": {"about": "In r²SCAN, PBEsol and RPBE, on r²SCAN's structures, scaled to each method's lattice, at a fixed length and at 0 K. A negative energy favours the boundary over the guest's lowest site in the bulk. In 20 tests, twice the area moved such an energy by about 0.04 eV on average (3 to 6% of the mean size), and by 0.2 eV at most. The lab check above isn't of these energies.", "sort": "in place of Rh", "distance_from_the_boundary's_plane_A": 0.54, "segregation_energy_eV": {"r²SCAN": -0.86, "PBEsol": -0.9, "RPBE": -0.85}}, "by_coverage": [{"guests_per_nm2": 1.23, "guests'_spacing_along_their_rows_and_between_those_A": [8.5, 9.6], "doubts": ["Some of these results are doubtful; see the notes after them."], "results": {"r²SCAN": {"specific_resistance_fOhm_m2": 0.492, "conductance_per_fOhm_m2": 1.082, "perfect_crystal's_ballistic_conductance_per_fOhm_m2": 2.31, "percent_of_channels_reflected": 53.2, "program's_estimate_of_the_k_sum's_error_in_the_conductance_percent": 0.8}, "PBEsol": {"specific_resistance_fOhm_m2": 0.496, "conductance_per_fOhm_m2": 1.073, "perfect_crystal's_ballistic_conductance_per_fOhm_m2": 2.3, "percent_of_channels_reflected": 53.2, "program's_estimate_of_the_k_sum's_error_in_the_conductance_percent": 0.9}, "LAK": {"specific_resistance_fOhm_m2": 0.483, "conductance_per_fOhm_m2": 1.096, "perfect_crystal's_ballistic_conductance_per_fOhm_m2": 2.33, "percent_of_channels_reflected": 52.9, "program's_estimate_of_the_k_sum's_error_in_the_conductance_percent": 0.7}}, "clean_boundary's_specific_resistance_fOhm_m2": {"r²SCAN": 0.503, "PBEsol": 0.507, "LAK": 0.495}, "added_resistance_fOhm_m2": {"r²SCAN": -0.012, "PBEsol": -0.011, "LAK": -0.012}, "added_as_percent_of_the_clean": {"r²SCAN": -2, "PBEsol": -2, "LAK": -2}, "agreement": "The change is within our margin of 3% in every method.", "in_r²SCAN": {"guest's_neighbours_within_1.25_times_its_shortest_bonds_A": {"Rh": [2.36, 2.42, 2.44, 2.44, 2.49, 2.5, 2.6, 2.62, 2.71]}, "widening_over_the_clean_boundary_A": -0.04, "grains'_slide_from_the_start_A": 0.08, "largest_change_in_a_distance_under_3.5_A_from_the_start_A": 0.04, "guest's_Bader_charge_e": 0.94}, "notes_on_the_results": {"doubts": ["In r²SCAN and PBEsol and LAK this cell or the clean one lacks the second, refined self-consistent run, so their difference is less sure."]}}, {"guests_per_nm2": 3.7, "guests'_spacing_along_their_rows_and_between_those_A": [4.7, 5.8], "doubts": ["Some of these results are doubtful; see the notes after them."], "results": {"r²SCAN": {"specific_resistance_fOhm_m2": 0.452, "conductance_per_fOhm_m2": 1.13, "perfect_crystal's_ballistic_conductance_per_fOhm_m2": 2.31, "percent_of_channels_reflected": 51.1, "program's_estimate_of_the_k_sum's_error_in_the_conductance_percent": 0.8}, "PBEsol": {"specific_resistance_fOhm_m2": 0.459, "conductance_per_fOhm_m2": 1.117, "perfect_crystal's_ballistic_conductance_per_fOhm_m2": 2.29, "percent_of_channels_reflected": 51.3, "program's_estimate_of_the_k_sum's_error_in_the_conductance_percent": 0.9}, "LAK": {"specific_resistance_fOhm_m2": 0.446, "conductance_per_fOhm_m2": 1.142, "perfect_crystal's_ballistic_conductance_per_fOhm_m2": 2.32, "percent_of_channels_reflected": 50.9, "program's_estimate_of_the_k_sum's_error_in_the_conductance_percent": 0.8}}, "clean_boundary's_specific_resistance_fOhm_m2": {"r²SCAN": 0.503, "PBEsol": 0.507, "LAK": 0.495}, "added_resistance_fOhm_m2": {"r²SCAN": -0.051, "PBEsol": -0.047, "LAK": -0.049}, "added_as_percent_of_the_clean": {"r²SCAN": -10, "PBEsol": -9, "LAK": -10}, "agreement": "All 3 methods with a value have it lower the resistance, by 9% to 10%.", "in_r²SCAN": {"guest's_neighbours_within_1.25_times_its_shortest_bonds_A": {"Rh": [2.31, 2.31, 2.4, 2.41, 2.45, 2.48, 2.63, 2.75, 2.78]}, "widening_over_the_clean_boundary_A": -0.1, "grains'_slide_from_the_start_A": 1.08, "largest_change_in_a_distance_under_3.5_A_from_the_start_A": 0.9, "guest's_Bader_charge_e": 1.16}, "notes_on_the_results": {"doubts": ["From its start at the searched site the grains slid by 1.1 Å, and neighbours' distances changed by up to 0.9 Å. So the boundary has changed its form, and the added resistance includes that.", "In r²SCAN and PBEsol and LAK this cell or the clean one lacks the second, refined self-consistent run, so their difference is less sure."]}}], "the_boundary": {"about": "In r²SCAN, for the clean boundary in the periodic bicrystal. A bond joins atoms within 3.24 Å. An atom is disturbed if its neighbours lie, as a root mean square, over a tenth of the shortest bond from their places in either grain.", "lattice_constants_A": [3.801, 3.801, 3.801], "energy_J_m2": 1.349, "excess_volume_A3_per_A2": 0.25, "repeat's_area_A2": 27.0, "the_boundary's_plane_is": "a glide plane", "disturbed_atoms_per_nm2": 37.0, "net_bonds_missing_per_nm2": 22.2, "shortest_distances_A": {"bicrystal": {"Rh–Rh": 2.48}, "bulk": {"Rh–Rh": 2.69}}}, "structure_at_3.7_guests_per_nm2": {"guest's_place_among_the_atoms_between_counted_from_0": 16, "repeat_in_the_plane_A": [[4.3886, 4.1051, 0.0], [-2.1943, 4.1051, 0.0]], "lower_crystal": {"fills_the_heights_below_A": 3.164, "vectors_A": [[-2.1943, 4.1051, 0.0], [-4.3886, -4.1051, 0.0], [0.0, -2.639, 0.5079]], "atoms_A": [["Rh", 0.535, 3.384, 5.957]]}, "atoms_between_A": [["Rh", 0.53, 4.268, 3.421], ["Rh", 0.525, 1.631, 3.93], ["Rh", -1.671, 3.096, 4.424], ["Rh", 2.723, 4.568, 4.957], ["Rh", 0.523, 6.036, 5.434], ["Rh", 0.527, 3.388, 5.955], ["Rh", 0.537, 0.749, 6.468], ["Rh", 2.727, 6.327, 6.953], ["Rh", 2.733, 3.672, 7.494], ["Rh", 0.534, 5.134, 7.961], ["Rh", 0.536, 2.48, 8.509], ["Rh", -1.675, 3.967, 9.015], ["Rh", 2.731, 5.462, 9.514], ["Rh", 2.711, 2.74, 10.067], ["Rh", 0.522, 4.221, 10.414], ["Rh", 0.704, 1.652, 11.569], ["Si", 2.964, 4.553, 11.629], ["Rh", -1.639, 3.065, 11.631], ["Rh", 0.482, 4.222, 12.835], ["Rh", 2.665, 2.732, 13.161], ["Rh", 2.683, 5.457, 13.736], ["Rh", -1.717, 3.965, 14.225], ["Rh", 0.492, 2.476, 14.738], ["Rh", 0.485, 5.131, 15.286], ["Rh", 2.687, 3.668, 15.752], ["Rh", 2.678, 6.319, 16.292], ["Rh", 0.487, 0.74, 16.774], ["Rh", 0.478, 3.374, 17.286], ["Rh", 0.475, 6.023, 17.807], ["Rh", 2.676, 4.557, 18.287], ["Rh", 2.668, 7.196, 18.827], ["Rh", 0.475, 1.628, 19.32], ["Rh", 0.475, 4.26, 19.819], ["Rh", 2.671, 2.795, 20.335], ["Rh", 2.665, 5.427, 20.836], ["Rh", -1.718, 3.963, 21.352]], "upper_crystal": {"fills_the_heights_above_A": 21.603, "vectors_A": [[2.1943, -4.1051, 0.0], [4.3886, 4.1051, 0.0], [0.0, 2.639, 0.5079]], "atoms_A": [["Rh", 2.672, 7.184, 18.81]]}}, "run_times": ["r²SCAN relaxation between two leads, in our DFT code (64 atoms): 12 s on one H200.", "r²SCAN relaxation of a bicrystal and its third vector, in our DFT code, 2 runs (144 atoms): 113 to 147 s each on 32 vCPUs (AMD EPYC, Intel Xeon).", "r²SCAN relaxation between two leads, in our DFT code, 2 runs (64 to 192 atoms): 81 to 838 s each on 32 vCPUs (AMD EPYC, Intel Xeon).", "r²SCAN transmission in our DFT code, 2 runs (96 to 288 atoms): 62 to 414 s each on one H100.", "PBEsol transmission in our DFT code (288 atoms): 352 s on one H100.", "LAK transmission in our DFT code (288 atoms): 467 s on one H100.", "PBEsol transmission in our DFT code, 2 runs (96 atoms): 1,004 to 1,216 s each on 32 vCPUs (AMD EPYC, Intel Xeon).", "LAK transmission in our DFT code, 2 runs (96 atoms): 832 to 1,571 s each on 32 vCPUs (AMD EPYC 9755, Intel Xeon).", "r²SCAN relaxation of a bicrystal and its third vector, in our DFT code, 2 runs (48 atoms): 108 to 191 s each on 16 vCPUs (Intel Xeon, Intel Xeon 6975P-C).", "r²SCAN transmission in our DFT code (96 atoms): 924 s on 32 vCPUs (Intel Xeon)."]}